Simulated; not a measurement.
{"formula": "Ag3Au13", "space_group": "Amm2", "property": "electric field gradients and quadrupole couplings", "method": {"name": "r²SCAN", "program": "dft", "known_error": "In our tests on 74 crystals, 83 quadrupole couplings of various elements lay typically 10% from the measured ones, and within 25% four times in five, though small ones can be far off."}, "notes": ["Spin–orbit coupling is left out, which can move the gradients at and beside Au. In our tests it moved some heavy elements' by next to nothing, and Bi's in Bi₂Se₃ by over half."], "caution": "Some of these results are doubtful; see the notes after them.", "values": {"sites": null}, "structure": {"cell": {"a": 8.25, "b": 8.226, "c": 8.234}, "sites": [["Ag", "2a", 0, 0, 0], ["Ag", "4c", 0.2498, 0, 0.2492], ["Au", "2a", 0, 0, 0.4977], ["Au", "2b", 0.5, 0, 0.0009], ["Au", "2b", 0.5, 0, 0.4982], ["Au", "4c", 0.2495, 0, 0.7505], ["Au", "4d", 0, 0.2491, 0.2492], ["Au", "4e", 0.5, 0.2491, 0.2496], ["Au", "8f", 0.2493, 0.2496, 0.9997]], "relaxed_in": "r²SCAN", "starting_structure": "a calculated one from the Alexandria database"}, "ground_state": {"method": "r²SCAN", "program": "dft", "energy_above_hull_meV_per_atom": 4, "magnetic_order": "none"}, "notes_on_the_results": {"notes": ["The gradients are for atoms at rest. Vzz is the tensor's principal value of largest size, in 10²¹ V/m², and η its asymmetry. C_Q is the size of eQVzz/h, for ¹⁹⁷Au, which has spin 3/2 and Q = +547 mb (Stone, IAEA, INDC(NDS)-0833, 2021). A site's number counts its element's sites in the structure's order. None is given as a value, since a gradient at Au didn't settle.", "At Au1, Vzz = −2.95 along b and η = 0.32, so ¹⁹⁷Au has C_Q = 39.0 MHz and its NQR line at 19.8 MHz. A coarser mesh of k-points changes it by 23%.", "The gradient at Au2 didn't settle, since its Vzz of about −2.04 changes by 0.81 on a coarser mesh of k-points.", "At Au3, Vzz = −2.80 along b and η = 0.64, so ¹⁹⁷Au has C_Q = 37.0 MHz and its NQR line at 19.7 MHz. A coarser mesh of k-points changes it by 21%.", "At Au4, Vzz = +3.33 at 19° to its shortest bond (to Ag) and η = 0.30, so ¹⁹⁷Au has C_Q = 44.0 MHz and its NQR line at 22.3 MHz. A coarser mesh of k-points changes it by 14%.", "At Au5, Vzz = +5.10 at 15° to its shortest bond (to Ag) and η = 0.43, so ¹⁹⁷Au has C_Q = 67.4 MHz and its NQR line at 34.7 MHz. A coarser mesh of k-points changes it by 13%.", "At Au6, Vzz = −2.26 at 39° to its shortest bond (to Au) and η = 0.15, so ¹⁹⁷Au has C_Q = 29.9 MHz and its NQR line at 15.0 MHz. A coarser mesh of k-points changes it by 21%.", "At Au7, Vzz = +4.73 at 18° to its shortest bond (to Ag) and η = 0.45, so ¹⁹⁷Au has C_Q = 62.6 MHz and its NQR line at 32.3 MHz. A coarser mesh of k-points changes it by 9%.", "By Löwdin's projections, Au4's d orbitals hold 9.79 electrons, and dxy + dx²−y² − (dxz + dyz)/2 − dz² is −0.01, with z along the axis of Vzz; Au5's d orbitals hold 9.79 electrons, and dxy + dx²−y² − (dxz + dyz)/2 − dz² is −0.01, with z along the axis of Vzz; Au7's d orbitals hold 9.78 electrons, and dxy + dx²−y² − (dxz + dyz)/2 − dz² is −0.01, with z along the axis of Vzz. These counts move charge from anions to cations, so they compare only between sites with like neighbours, and to about 0.03 electron. A positive imbalance makes Vzz more positive, but uneven p orbitals, which aren't counted, often outweigh it.", "Vzz at other sites: Ag1 −1.04, Ag2 +1.22. Vzz at Ag1 is unsure, since it changes much with the k-points.", "At another element's site that isn't called unsure, a coarser mesh of k-points may change the gradient by up to a quarter, or by 0.04 × 10²¹ V/m² where it is small."]}, "run_times": {"this_property": ["r²SCAN single point with electric field gradients, 2 runs (16 atoms, 800 eV cutoff): 68 s (300 k-points) and 2.4 min (640 k-points) on 16 vCPUs (Intel Xeon).", "r²SCAN single point (16 atoms, 300 k-points): 66 s on 16 vCPUs (Intel Xeon).", "Together these used 74 vCPU-minutes."]}}